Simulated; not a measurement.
{"formula": "C6H12CuN4OS2", "space_group": "Cc", "property": "relaxed structure and formation energy", "method": {"name": "r²SCAN+rVV10", "program": "dft", "known_error": "On molecular and organic crystals with hydrogen in our tests, none with a Hubbard U, it put 14 formation energies 0.1 eV per atom below their measured enthalpies, and made volumes 5% too small, on average. Its competing phases and elements may have used any of our builds. Put on one zero, their energies agreed within 0.13 meV per atom in nine of ten, but about one magnetic run in fifty ended in another state."}, "notes": ["The hull is built from a list of measured and predicted phases of these elements, in the same method. Most of those were relaxed by a learned potential and then loosely by DFT, which in a few left the potential's cell as it was.", "In our tests the cohesive energies of 22 transition metals missed by 0.4 eV per atom on average, and a compound carries its elements' errors in proportion.", "The formation energy leaves out zero-point energy, which matters with so much hydrogen, and in our tests those of compounds rich in N–H bonds lay 0.06 to 0.19 eV per atom below their measured enthalpies.", "The cohesive energy is relative to free atoms, and not to free molecules.", "An organic compound can lie far above the hull and still keep, since its bonds change only over high barriers.", "The groups are judged by their atoms' distances, and leave out bonds to metals.", "A label such as C1 counts that element's sites, in the structure's order.", "The formation energy is relative to fcc Cu, graphite, O₂ molecules, N₂ molecules, H₂ molecules and orthorhombic S₈.", "Our list of phases has no other structure of this formula, so none was compared.", "r²SCAN binds monovalent Cu in oxides too weakly against divalent Cu and the metal, by about 0.1 eV for each Cu atom in our test against measurement. So it makes Cu₂O unstable against CuO and Cu, though the real one is stable.", "Without a U, the gap in r²SCAN+rVV10 of a compound with moments on an open d shell can be several times too narrow.", "r²SCAN+rVV10 can choose the wrong magnetic order, or give one to a crystal that really has none."], "caution": "Some of these results are doubtful; see the notes after them.", "structure": {"cell": {"a": 7.201, "b": 14.312, "c": 10.845, "beta": 95.77}, "sites": [["Cu", "4a", -0.0054, 0.1564, -0.0015], ["C", "4a", 0.0531, 0.2199, 0.2728], ["C", "4a", 0.0697, 0.0162, 0.8168], ["C", "4a", 0.0658, 0.2771, 0.799], ["C", "4a", 0.093, 0.1801, 0.7479], ["C", "4a", 0.2168, 0.4871, 0.5853], ["C", "4a", 0.2532, 0.0072, 0.8968], ["O", "4a", 0.2256, 0.041, 0.0172], ["N", "4a", 0.03, 0.199, 0.1677], ["N", "4a", 0.1144, 0.2713, 0.9345], ["N", "4a", 0.3133, 0.4387, 0.5326], ["N", "4a", 0.4952, 0.3877, 0.3211], ["H", "4a", 0.0434, 0.175, 0.6494], ["H", "4a", 0.0869, -0.0038, 0.7212], ["H", "4a", 0.0749, 0.3291, 0.9806], ["H", "4a", 0.152, 0.3282, 0.7558], ["H", "4a", 0.2415, 0.1629, 0.758], ["H", "4a", 0.2563, 0.2657, 0.9528], ["H", "4a", 0.2925, 0.0668, 0.4007], ["H", "4a", 0.3356, 0.0247, 0.073], ["H", "4a", 0.3653, 0.0465, 0.8593], ["H", "4a", 0.3569, 0.3898, 0.2881], ["H", "4a", 0.4199, 0.2015, 0.282], ["H", "4a", 0.4668, 0.4698, 0.8518], ["S", "4a", 0.0839, 0.4445, 0.1585], ["S", "4a", 0.0893, 0.2507, 0.4172]], "relaxed_in": "r²SCAN+rVV10", "before_relaxation": {"source": "a measured one from the Crystallography Open Database", "space_group": "Cc", "cell": {"a": 7.312, "b": 14.774, "c": 10.902, "beta": 95.08}, "sites": [["Cu", "4a", 0, 0.1592, 0], ["C", "4a", 0.0625, 0.2209, 0.2727], ["C", "4a", 0.067, 0.0216, 0.8209], ["C", "4a", 0.0681, 0.2726, 0.7987], ["C", "4a", 0.0851, 0.1802, 0.7494], ["C", "4a", 0.2215, 0.4811, 0.5855], ["C", "4a", 0.2472, 0.0142, 0.8921], ["O", "4a", 0.2327, 0.051, 0.0122], ["N", "4a", 0.0402, 0.2014, 0.1699], ["N", "4a", 0.118, 0.2685, 0.9327], ["N", "4a", 0.3186, 0.4305, 0.5433], ["N", "4a", 0.4928, 0.3854, 0.3251], ["H", "4a", 0.0301, 0.178, 0.6651], ["H", "4a", 0.0793, 0.005, 0.7359], ["H", "4a", 0.079, 0.3188, 0.9689], ["H", "4a", 0.1496, 0.3136, 0.7603], ["H", "4a", 0.2138, 0.1645, 0.7492], ["H", "4a", 0.2408, 0.2651, 0.948], ["H", "4a", 0.2843, 0.0488, 0.3986], ["H", "4a", 0.3299, 0.042, 0.0547], ["H", "4a", 0.3389, 0.0472, 0.8511], ["H", "4a", 0.3728, 0.3877, 0.295], ["H", "4a", 0.4432, 0.2057, 0.282], ["H", "4a", 0.4817, 0.4798, 0.8539], ["S", "4a", 0.0886, 0.4477, 0.1487], ["S", "4a", 0.0946, 0.2478, 0.416]]}}, "values": {"formation_energy_eV_per_atom": -0.158, "energy_above_hull_meV_per_atom": 201, "cohesive_energy_eV_per_atom": 4.26, "band_gap_eV": 1.79, "gap_is_direct": false, "least_direct_gap_eV": 1.93, "density_g_per_cm3": 1.7, "volume_Å3_per_atom": 10.69, "magnetic_order": "ferromagnetic", "kind_of_order_is_decided_in_this_method": false, "net_moment_μB_per_formula_unit": 1.0, "covalent_groups_of_non_metals_per_formula_unit": {"CNS": 2, "C4H12N2O": 1}, "dimensions_of_bonding": 0, "is_polar": true, "nearest_neighbours_Å": {"O–H": 0.98, "N–H": 1.02, "C–H": 1.09, "C–N": 1.17, "C–S": 1.62, "Cu–N": 1.93}, "neighbours": {"Cu": "4 N at 1.93 to 2.03 Å and 1 O at 2.34 Å", "C1 and C5": "1 N at 1.17 Å and 1 S at 1.62 to 1.63 Å (N–C–S 179°)", "C2, C3 and C4": "2 H at 1.09 Å (108 to 109° apart), 1 N at 1.48 Å and 1 C at 1.51 Å (N–C–C 107 to 111°)", "C6": "2 H at 1.10 Å (108° apart), 1 O at 1.43 Å and 1 C at 1.51 Å (O–C–C 108°)", "O": "1 H at 0.98 Å, 1 C at 1.43 Å and 1 Cu at 2.34 Å (C–O–Cu 109°)", "N1 and N3": "1 C at 1.17 Å and 1 Cu at 1.93 to 1.95 Å (C–N–Cu 162 to 176°)", "N2": "2 H at 1.02 Å (107° apart), 1 C at 1.48 Å and 1 Cu at 2.01 Å (C–N–Cu 109°)", "N4": "1 H at 1.02 Å, 2 C at 1.48 Å (C–N–C 114°) and 1 Cu at 2.03 Å", "H1, H2, H4, H5, H7, H9, H11 and H12": "1 C at 1.09 to 1.10 Å", "H3": "1 N at 1.02 Å, facing 1 S at 2.54 Å (N–H···S 156°)", "H6 and H10": "1 N at 1.02 Å, facing 1 S at 2.43 to 2.48 Å (N–H···S 156 to 160°)", "H8": "1 O at 0.98 Å, facing 1 S at 2.25 Å (O–H···S 160°)", "S1 and S2": "1 C at 1.62 to 1.63 Å"}, "lowest_mixture_of_other_formulas": [{"formula": "(NH4)2S", "space_group": "Fm-3m", "share_of_atoms": 0.423, "formation_energy_eV_per_atom": -0.377, "structure_is_from": "OQMD"}, {"formula": "NH4CH2O2N", "space_group": "Ibam", "share_of_atoms": 0.211, "formation_energy_eV_per_atom": -0.731, "structure_is_from": "the Materials Project"}, {"formula": "C", "share_of_atoms": 0.192}, {"formula": "C3H6N6", "space_group": "P2_1/c", "share_of_atoms": 0.096, "formation_energy_eV_per_atom": -0.23}, {"formula": "CuS", "space_group": "R-3m", "share_of_atoms": 0.077, "formation_energy_eV_per_atom": -0.291, "structure_is_from": "our own calculations"}], "energy_above_that_mixture_meV_per_atom": 201}, "measured": ["Measured at an unlisted temperature: a = 7.312 Å, b = 14.774 Å, c = 10.902 Å and β = 95.08° (Paşaoğlu et al., Acta Crystallographica C, 2005; COD 2014639). The relaxed volume is 5.2% smaller. In the measured cell, the relaxed fractional coordinates put every atom but H within 0.17 Å of its measured place, and every H within 0.33 Å. A measured place of H is often rough, above all where it was found with X-rays, which hardly see H and put it too near the atom that it is bonded to.", "Measured: volume 11.28 Å³/atom (293 K, diffraction)."], "notes_on_the_results": {"notes": ["DFT reaches this structure both by itself and after a learned potential has taken the relaxation's first steps. No distortion of lower symmetry was looked for, except any that an order of spins or orbitals brings, so the crystal may be unstable against one.", "The lowest orders that were compared lie within 1 meV per magnetic atom of each other, so in this method the crystal would order only below about 10 K, if at all, unless other pairs of spins couple more strongly.", "Its volume ends 5% smaller than in the measured structure from which it began. The calculation leaves out thermal and zero-point expansion.", "The strongest bonds, judged by their lengths, form separate CuC₆ON₄H₁₂S₂ groups, and the shortest contact between those is H–S at 2.25 Å. Between atoms other than H it is O–S at 3.18 Å.", "The CuS in the mixture lies 8 meV per atom below a measured form, which is in space group P6_3/mmc (COD 9009723).", "The relaxed crystal is itself among the listed phases, and the Materials Project or the COD lists a sample in its space group.", "The magnetic order is undecided, since the lowest states are too close to rank with confidence.", "The band gap runs from the top of the valence bands at a point near k = (0.22, 0, −0.17) in the majority spin to the bottom of the conduction bands at the zone-boundary point k = (0.5, 0.5, −0.5) in the other. The least direct gap within one spin lies at the zone-boundary point k = (0, 1, 0). Here k is in the reciprocal axes of the conventional cell."]}, "run_times": {"relaxation_and_ground_state": ["The learned potential PET-MAD, first guess at the structure, which DFT may not use (52 atoms): 32 s on 4 vCPUs (AMD EPYC).", "r²SCAN+rVV10 single point, 15 runs: from 7 s (52 atoms, 12 k-points, light settings) to 42 s (104 atoms, 6 k-points, spin-polarised, light settings) on 16 vCPUs, summing to 3.7 min.", "r²SCAN+rVV10 relaxation, 4 runs (52 atoms, spin-polarised): from 34 s (12 k-points, 8 steps) to 2.1 min (16 k-points, 12 steps) on 16 vCPUs, summing to 4.5 min.", "r²SCAN+rVV10 single point with band energies, 2 runs (52 atoms, 75 k-points, spin-polarised): 43 s (bands at 48 k-points) and 93 s (bands at 47 k-points) on 16 vCPUs.", "Together these used 2.8 vCPU-hours."]}}